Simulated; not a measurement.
{"formula": "Ni2Sc2O7", "space_group": "Fd-3m", "property": "Raman spectrum", "method": {"name": "harmonic modes at Γ, from force constants and Born charges by perturbation theory in r²SCAN+U, and Raman tensors by perturbation theory in r²SCAN, with Placzek's formula for a powder's areas at 532 nm and 300 K, off resonance", "program": "The DFT code, with our own scripts for the modes, their symmetries and their areas", "known_error": "In our tests on 40 insulators, half of 110 measured Raman lines were met within 1.4%, and nine in ten within 7%; the line of largest area was the one that is measured strongest in 8 of 10 crystals (whose spectra we took from memory), and no efficiency was set against a measured one."}, "notes": ["Strongest means of largest area. Widths aren't calculated, and a narrow line may stand taller.", "Only a few kinds of bond are examined in naming a mode's motion, so it may also stretch others.", "The remaining notes are on the crystal's structure and ground state.", "In a compound of low-spin Fe, Co or Ni without moments, the gap in r²SCAN+U can be too wide as well as too narrow."], "caution": "Some of these results are doubtful; see the notes after them.", "values": {"lines_allowed_by_symmetry": 6, "strongest_line_cm-1": 541, "strongest_line_percent_of_area": 41, "strongest_line_efficiency_1e-9_per_cm_per_sr": 4600, "total_efficiency_1e-9_per_cm_per_sr": 11000, "lines": [{"frequency_cm-1": 358, "symmetry": "T2g", "area_percent_of_strongest": 66, "kinetic_energy_and_motion": "O 100%"}, {"frequency_cm-1": 445, "symmetry": "Eg", "area_percent_of_strongest": 11, "kinetic_energy_and_motion": "O 100%"}, {"frequency_cm-1": 468, "symmetry": "T2g", "area_percent_of_strongest": 7, "kinetic_energy_and_motion": "O 100%"}, {"frequency_cm-1": 541, "symmetry": "A1g", "area_percent_of_strongest": 100, "kinetic_energy_and_motion": "O 100%"}, {"frequency_cm-1": 599, "symmetry": "T2g", "area_percent_of_strongest": 3, "kinetic_energy_and_motion": "O 100%"}, {"frequency_cm-1": 733, "symmetry": "T2g", "area_percent_of_strongest": 55, "kinetic_energy_and_motion": "O 100%; stretches Ni–O"}], "optical_modes_by_where_symmetry_allows_them": {"Raman": "A1g + Eg + 4T2g", "infrared": "7T1u", "neither Raman nor infrared": "3A2u + 3Eu + 2T1g + 4T2u"}, "mean_electronic_permittivity": 10.33}, "structure": {"origin_choice": 2, "cell": {"a": 9.452}, "sites": [["Ni", "16c", 0, 0, 0], ["Sc", "16d", 0.5, 0.5, 0.5], ["O", "8b", 0.375, 0.375, 0.375], ["O", "48f", 0.3351, 0.125, 0.125]], "relaxed_in": "r²SCAN+U (U = 2.4 eV on Ni)", "starting_structure": "a guess, made by putting other elements into another crystal's structure, and relaxing or resizing it with learned potentials"}, "ground_state": {"method": "r²SCAN+U", "program": "dft", "energy_above_hull_meV_per_atom": 43, "magnetic_order": "none"}, "notes_on_the_results": {"notes": ["The line at 358 cm⁻¹ is 66% as strong as the strongest, so the calculation's error could make them change places.", "In the vibration at 541 cm⁻¹, with the largest move of an atom taken as 0.1 Å, the first-order changes of length include +0.04 Å for Ni–O (1.85 Å long) and −0.07 to 0.00 Å for Sc–O (2.05 to 2.29 Å long, and changing most at 2.29).", "For the three strongest lines, the sites with at least 15% of the kinetic energy are: O2 (100%) in the A1g line at 541 cm⁻¹; O2 (100%) in the T2g line at 358 cm⁻¹; O2 (100%) in the T2g line at 733 cm⁻¹. An element's sites are numbered in the structure's order.", "With a least direct gap of only 1.19 eV in r²SCAN, the Raman strengths are rough, and in our test a gap of 1.2 eV gave ZnO the wrong strongest line. They grow fast as a gap narrows, so any error in the gap shows in them, and a laser of 2.33 eV that is near the real gap, or above it, gives other strengths, by resonance.", "A separate calculation of its harmonic spectrum, by frozen waves, found no imaginary mode at its own wavevectors."]}, "run_times": {"this_property": ["r²SCAN+U DFPT Γ-point phonons, permittivity and Born charges with their ground state (22 atoms, 5×5×5 k-mesh, further k-points of its own for the field's response): 74 s on 16 vCPUs (AMD EPYC).", "r²SCAN DFPT Raman tensors and χ⁽²⁾ with their ground state (22 atoms, 4×4×4 k-mesh, 5×5×5 k-mesh for the density and further k-points of its own for the field's response): 89 s on 16 vCPUs (AMD EPYC).", "r²SCAN single point, 2 runs (22 atoms): 8 s (4×4×4 k-mesh) and 9 s (6×6×6 k-mesh) on 4 vCPUs (AMD EPYC).", "r²SCAN single point with band energies, 2 runs (22 atoms, 6×6×6 k-mesh): 10 s (bands at 5 k-points) and 16 s (bands at 20 k-points) on 4 vCPUs (AMD EPYC).", "Together these used 46 vCPU-minutes."]}}